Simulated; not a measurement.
{"formula": "Mg2GeSiN4", "space_group": "Pmn2_1", "property": "vacancy", "of": {"defect": "Mg vacancy", "charge": 0}, "method": {"name": "r²SCAN supercell, relaxed in a fixed cell", "program": "dft", "known_error": "In 25 pure metals the vacancy's energy was 0.3 eV from the measured one on average and up to 1.1 eV off, and five vacancies other than O's in compounds with a gap were 0.2 to 1.1 eV too low; no alloy or metallic compound was checked, and of magnetic compounds only two oxides, whose O vacancies were 0.3 and 0.9 eV too high."}, "notes": ["It is in a supercell of 128 atoms that repeats every 11.9 Å.", "In the compound the chemical potential of Mg is at most its element's, and wherever it is lower, the vacancy costs less by as much.", "Only the neutral defect was calculated, though in a crystal with a gap a charged one may cost less.", "The remaining notes are on the crystal's structure and ground state.", "The gap in r²SCAN is typically 20 to 30% too narrow, by our tests."], "caution": "Some of these results are doubtful; see the notes after them.", "structure": {"cell": {"a": 6.137, "b": 5.701, "c": 5.083}, "sites": [["Mg", "4b", 0.2497, 0.1688, 0], ["Ge", "2a", 0, 0.3494, 0.4904], ["Si", "2a", 0, 0.657, 0.99], ["N", "2a", 0, 0.377, 0.1261], ["N", "2a", 0, 0.6393, 0.6487], ["N", "4b", 0.2395, 0.8121, 0.0858]], "relaxed_in": "r²SCAN", "starting_structure": "a calculated one from the Alexandria database"}, "values": {"formation_energy_with_its_atom_put_in_its_element_eV": 6.47, "the_same_with_no_atom_moved_eV": 6.93, "element_as": "hcp Mg (space group P6_3/mmc)", "change_of_net_moment_muB": 2.0}, "ground_state": {"method": "r²SCAN", "program": "dft", "energy_above_hull_meV_per_atom": 55, "magnetic_order": "none"}, "notes_on_the_results": {"notes": ["Relaxing moves the nearest atoms: 4 N by up to 0.20 Å outwards.", "The crystal's gap in r²SCAN is 3.07 eV, and the vacancy leaves 2.0 empty states in it, about 0.7 eV above the valence band. Its filled levels lie up to about 0.1 eV above the valence band.", "Many real oxides, nitrides and halides trap a hole on one or two anions beside a cation's vacancy, and a functional without exact exchange tends to spread it. So such a vacancy's empty levels may lie much deeper in the gap, and nothing here shows that it is a shallow acceptor.", "A learned potential (PET-OMat) gave DFT its first guess, and found no other low minimum by pushing the atoms around this vacancy. Four further starting structures for DFT had a new bond between two of the vacancy's anions. Those gave no clearly lower form. Also relaxed: the same site from a starting structure with bonded anions, 0.61 eV higher (its largest move is N's 0.73 Å and its shortest new contact is N–N at 1.66 Å)."]}, "run_times": {"this_property": ["The learned potential PET-OMat, relaxations of a supercell with a vacancy (127 atoms, 1 defect position): 1.7 min on 16 vCPUs (AMD EPYC).", "r²SCAN relaxation in a fixed cell, 10 runs (4 k-points): from 58 s (128 atoms, 4 steps) to 3.5 min (127 atoms, spin-polarised, 9 steps) on 16 vCPUs (Intel Xeon), summing to 21 min.", "r²SCAN single point, 21 runs (127 atoms, spin-polarised): from 54 s (4 k-points) to 3.0 min (16 k-points) on 16 vCPUs (Intel Xeon), summing to 29 min.", "r²SCAN single point, 2 runs (16 atoms): 8 s (32 k-points) and 15 s (128 k-points) on 4 vCPUs (Intel Xeon 6975P-C).", "Together these used 14 vCPU-hours.", "Its runs, timed or not, include those on the perfect crystal, but not any shared ones behind its element's energy."]}}